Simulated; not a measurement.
{"formula": "Ti3Mn2Pd", "space_group": "P4/mmm", "property": "electric field gradients and quadrupole couplings", "method": {"name": "r²SCAN", "program": "our DFT code", "known_error": "In our tests on 74 crystals, 83 quadrupole couplings of various elements lay typically 10% from the measured ones, and within 25% four times in five, though small ones can be far off."}, "notes": ["The gradients are for atoms at rest. Vzz is the tensor's principal value of largest size. A coupling is the size of eQVzz/h, for the isotope's tabulated quadrupole moment Q (Stone, IAEA, INDC(NDS)-0833, 2021). A site's number counts its element's sites in the structure's order.", "The gradient at Pd is what is left of large parts that cancel. In our repeats of gradients over 0.3 × 10²¹ V/m² that passed our other checks, our DFT code's and VASP's sizes differed by over a quarter at 3 of 36 sites of Pd and 12 of 55 of Pt."], "caution": "Some of these results are doubtful; see the notes after them.", "values": {"sites": {"Ti1": {"Vzz_1e21_V_per_m2": -1.39, "asymmetry": 0.0, "isotope": "49Ti", "quadrupole_coupling_size_MHz": 8.28, "highest_NQR_line_MHz": 1.78}, "Ti2": {"Vzz_1e21_V_per_m2": 1.8, "asymmetry": 0.0, "isotope": "49Ti", "quadrupole_coupling_size_MHz": 10.7, "highest_NQR_line_MHz": 2.3}, "Mn": {"Vzz_1e21_V_per_m2": 2.06, "asymmetry": 0.0, "Vzz_axis": "along c", "isotope": "55Mn", "quadrupole_coupling_size_MHz": 16.4, "highest_NQR_line_MHz": 4.93}, "Pd": {"Vzz_1e21_V_per_m2": -8.07, "asymmetry": 0.0, "isotope": "105Pd", "quadrupole_coupling_size_MHz": 129, "highest_NQR_line_MHz": 38.6}}}, "structure": {"cell": {"a": 3.011, "c": 9.145}, "sites": [["Ti", "1a", 0, 0, 0], ["Ti", "2g", 0, 0, 0.3117], ["Mn", "2h", 0.5, 0.5, 0.167], ["Pd", "1d", 0.5, 0.5, 0.5]], "relaxed_in": "r²SCAN", "starting_structure": "a calculated one from the Open Quantum Materials Database"}, "ground_state": {"method": "r²SCAN", "program": "our DFT code", "energy_above_hull_meV_per_atom": 0, "magnetic_order": "none"}, "notes_on_the_results": {"notes": ["By Löwdin's projections, Mn's d orbitals hold 6.06 electrons, and dxy + dx²−y² − (dxz + dyz)/2 − dz² is −0.03, with z along the axis of Vzz. These counts move charge from anions to cations, so they compare only between sites with like neighbours, and to about 0.03 electron. A positive imbalance makes Vzz more positive, but uneven p orbitals, which aren't counted, often outweigh it.", "At Ti1, Ti2 and Pd, a coarser mesh of k-points may change the gradient by up to a quarter, or by 0.04 × 10²¹ V/m² where it is small."]}, "run_times": {"this_property": ["Our DFT code, r²SCAN single point with electric field gradients (6 atoms, 4,704 k-points): 16 s on 16 vCPUs (AMD EPYC).", "Our DFT code, r²SCAN single point with electric field gradients (6 atoms, 2,250 k-points): 25 s on 4 vCPUs (AMD EPYC).", "Our DFT code, r²SCAN single point (6 atoms, 1,024 k-points): 16 s on 4 vCPUs (AMD EPYC).", "Together these used 7.0 vCPU-minutes."]}}